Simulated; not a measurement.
{"material": "amorphous Si₇₅B₂₅ oxynitride with 50% N", "family": "silicate glasses and oxynitrides", "design": {"base": "Si", "second": "B", "second_percent": 25, "third": null, "third_percent": 0, "fourth": null, "fourth_percent": 0, "nitrogen": 50}, "nominal_atomic_percent": {"B": 10.0, "N": 30.0, "O": 30.0, "Si": 30.0}, "method": "One cell of this glass, which learned potentials quenched from the melt and DFT then relaxed. One cell's values scatter about the glass's. Springs kept the hot anions from pairing. So fast a quench leaves more disorder than a real glass has, and the composition may really crystallise or unmix. VASP then calculated the cells in r²SCAN+rVV10 at one k-point, without spin. A cell counts as relaxed if no force is over 0.15 eV/Å. A learned potential proposes how the ions follow a strain or a field, and directions in which it slides are pinned. That can leave one cell's modulus a fifth too high. The moduli are Voigt's averages, an upper bound. Neighbours are counted within 1.32 times the cation's usual distance to its three nearest anions, and their means are over the cations. The mean bond length averages each kind of bond's median. The formation energy is from the elements' crystals and molecules, whose runs had their own cutoff and k-meshes, with no correction. The electrons' responses are plain r²SCAN's. The spectrum is of independent electrons on a finer mesh, with the empty bands raised by HSE06's shift. Tauc's line is fitted where α is 30,000 to 200,000 per cm, and no gap is given where it ends well below the cells' lowest transitions. The index is at 633 nm, from ε∞ in a finite field, with that spectrum's dispersion.", "check_against_measurements": {"summary": "Against measurements on dense films and bulk glasses of oxides and oxynitrides, this method's mean error, and its root-mean-square error in a change, were: density 1% low and 5% (45 cases); Young's modulus 18% low and 21% (29 cases); index 1% high and 3% (34 cases); dielectric constant κ 3% low and 37% (76 cases); Tauc gap 13% low and 23% (31 cases, and 1 with no value). Over amorphous materials of all sorts, they were 1% high and 2% for 50 bond lengths, and 1% high and 13% for 53 coordination numbers. No formation energy or thermal conductivity was compared.", "properties": {"density": {"bar": "met", "least_change_taken_as_resolved": "12%"}, "Young's modulus": {"bar": "missed, with an error in a change of 21% (23% among films), against a bar of 11% and 64% for predicting no change", "least_change_taken_as_resolved": "26%"}, "refractive index": {"bar": "missed, with an error in a change of 4.1% among films, against a bar of 3.5% and 19% for predicting no change", "least_change_taken_as_resolved": "7%"}, "dielectric constant κ": {"bar": "missed, with an error in a change of 37% (45% among films), against a bar of 15% and 90% for predicting no change", "least_change_taken_as_resolved": "57%"}, "Tauc gap": {"bar": "missed, with an error in a change of 23%, against a bar of 9% and 39% for predicting no change", "least_change_taken_as_resolved": "26%"}, "mean bond length": {"bar": "missed, with an error in a change of 2.7% among films, against a bar of 2% and 22% for predicting no change", "least_change_taken_as_resolved": "4%"}, "mean coordination number": {"bar": "missed, with an error in a change of 13% (15% among films), against a bar of 10% and 69% for predicting no change", "least_change_taken_as_resolved": "17%"}}}, "caution": "Some of these results are doubtful; see the notes after them.", "atoms_in_the_cell": {"B": 10, "N": 30, "O": 30, "Si": 30}, "density_g_per_cm3": 2.584, "youngs_modulus_gpa": 145.204, "mean_coordination": 3.75, "mean_bond_length_angstrom": 1.638, "formation_energy_ev_per_atom": -1.808, "static_dielectric_constant": 5.741, "refractive_index": 1.754, "tauc_gap_ev": 4.785, "bulk_modulus_gpa": 93.821, "shear_modulus_gpa": 58.453, "electronic_dielectric_constant": 3.012, "hse06_gap_between_levels_at_gamma_ev": 4.201, "failures": [], "structure_from_the_learned_potential": {"cubic_cell_side_angstrom": 10.609, "positions_angstrom": {"B": [[7.259, 4.31, 0.85], [4.832, 3.055, 5.367], [1.13, 8.663, 1.414], [7.922, 1.412, 9.078], [9.366, 7.364, 0.484], [8.395, 7.478, 5.107], [3.349, 8.428, 8.511], [8.978, 3.191, 9.835], [7.49, 9.107, 0.809], [5.244, 9.08, 10.124]], "N": [[3.15, 3.957, 0.557], [1.93, 8.422, 8.298], [9.237, 8.64, 4.875], [4.226, 6.244, 1.315], [7.148, 1.908, 3.157], [0.472, 0.867, 8.956], [9.767, 5.274, 6.562], [3.583, 2.964, 5.674], [9.713, 3.263, 8.437], [0.969, 9.408, 0.124], [2.125, 1.391, 0.694], [9.087, 6.466, 1.564], [9.923, 8.848, 8.379], [7.349, 4.659, 2.418], [6.134, 3.178, 4.959], [1.573, 8.742, 5.102], [2.152, 7.634, 1.357], [10.576, 0.884, 1.541], [6.031, 4.226, 0.237], [7.987, 10.096, 1.763], [8.635, 4.153, 0.247], [8.458, 8.38, 0.043], [0.096, 8.812, 2.482], [4.106, 8.204, 9.717], [2.307, 10.498, 2.97], [3.818, 8.039, 3.489], [6.579, 1.679, 8.786], [1.664, 2.561, 3.569], [5.334, 10.283, 9.417], [8.343, 0.352, 8.252]], "O": [[8.697, 2.757, 5.696], [1.18, 4.363, 5.029], [0.258, 6.608, 4.358], [2.357, 5.438, 3.078], [8.276, 6.454, 4.222], [5.818, 8.438, 5.111], [3.796, 10.138, 5.211], [5.828, 1.183, 0.996], [5.712, 10.019, 3.034], [10.192, 0.118, 6.408], [7.703, 0.442, 5.356], [5.723, 10.465, 6.841], [4.143, 2.015, 9.543], [8.392, 6.622, 8.708], [6.54, 7.417, 2.734], [0.518, 4.804, 0.254], [4.829, 3.806, 2.63], [1.121, 2.452, 6.697], [10.499, 7.148, 10.275], [1.678, 6.468, 6.554], [8.631, 1.922, 10.142], [7.044, 8.824, 8.299], [6.13, 8.846, 0.55], [7.853, 7.256, 6.334], [7.562, 4.576, 7.309], [3.817, 8.384, 7.065], [1.81, 3.273, 9.215], [2.538, 6.084, 9.666], [10.469, 4.348, 2.594], [9.718, 0.332, 3.829]], "Si": [[0.577, 8.394, 9.422], [1.291, 4.226, 3.302], [6.605, 10.484, 8.219], [6.654, 0.518, 2.249], [1.99, 2.821, 5.327], [3.125, 6.798, 2.523], [9.666, 10.299, 2.317], [9.921, 10.509, 8.005], [2.939, 2.478, 10.419], [2.839, 9.461, 4.064], [6.332, 3.476, 3.161], [5.519, 8.451, 3.477], [4.908, 9.374, 6.063], [0.615, 2.45, 8.264], [8.325, 6.017, 7.236], [1.954, 4.706, 10.237], [0.791, 0.492, 0.065], [4.681, 4.569, 1.135], [7.463, 1.991, 4.884], [3.31, 7.096, 0.144], [2.069, 8.046, 6.595], [8.947, 3.766, 6.954], [9.803, 4.924, 1.198], [1.565, 1.209, 2.39], [9.164, 10.328, 5.214], [0.159, 8.229, 4.127], [0.501, 5.731, 5.702], [8.383, 8.232, 8.946], [5.502, 1.259, 9.993], [7.752, 6.287, 2.7]]}}, "structure_relaxed_by_dft": {"cubic_cell_side_angstrom": 10.595, "positions_angstrom": {"B": [[7.254, 4.286, 0.849], [4.822, 3.086, 5.404], [1.131, 8.662, 1.417], [7.921, 1.413, 9.058], [9.363, 7.364, 0.505], [8.368, 7.476, 5.112], [3.35, 8.429, 8.494], [8.966, 3.19, 9.833], [7.472, 9.084, 0.819], [5.238, 9.067, 10.116]], "N": [[3.151, 3.962, 0.534], [1.934, 8.416, 8.279], [9.212, 8.634, 4.866], [4.225, 6.235, 1.302], [7.126, 1.907, 3.157], [0.479, 0.85, 8.936], [9.752, 5.264, 6.56], [3.572, 3.027, 5.73], [9.698, 3.251, 8.431], [0.978, 9.393, 0.118], [2.132, 1.401, 0.682], [9.082, 6.459, 1.582], [9.912, 8.813, 8.358], [7.322, 4.651, 2.426], [6.117, 3.164, 4.966], [1.567, 8.732, 5.084], [2.15, 7.628, 1.367], [10.577, 0.874, 1.532], [6.028, 4.168, 0.245], [7.968, 10.085, 1.767], [8.626, 4.157, 0.254], [8.451, 8.37, 0.059], [0.084, 8.809, 2.476], [4.1, 8.2, 9.697], [2.309, 10.45, 2.922], [3.818, 8.018, 3.5], [6.583, 1.688, 8.77], [1.687, 2.549, 3.564], [5.347, 10.276, 9.42], [8.342, 0.346, 8.241]], "O": [[8.69, 2.752, 5.684], [1.169, 4.353, 5.019], [0.242, 6.598, 4.343], [2.364, 5.425, 3.081], [8.241, 6.444, 4.237], [5.835, 8.444, 5.094], [3.803, 10.142, 5.184], [5.801, 1.198, 0.993], [5.688, 10.011, 3.013], [10.187, 0.114, 6.389], [7.679, 0.438, 5.359], [5.715, 10.454, 6.84], [4.129, 2.014, 9.495], [8.376, 6.593, 8.72], [6.54, 7.416, 2.723], [0.513, 4.785, 0.245], [4.8, 3.8, 2.637], [1.117, 2.438, 6.685], [10.493, 7.139, 10.274], [1.68, 6.456, 6.532], [8.607, 1.924, 10.142], [7.037, 8.804, 8.301], [6.115, 8.812, 0.553], [7.841, 7.248, 6.349], [7.547, 4.559, 7.307], [3.822, 8.386, 7.034], [1.797, 3.272, 9.191], [2.516, 6.092, 9.645], [10.464, 4.336, 2.591], [9.697, 0.353, 3.824]], "Si": [[0.581, 8.375, 9.407], [1.301, 4.211, 3.292], [6.61, 10.467, 8.215], [6.638, 0.527, 2.237], [1.999, 2.82, 5.327], [3.126, 6.785, 2.519], [9.644, 10.294, 2.311], [9.915, 10.476, 7.985], [2.943, 2.484, 10.387], [2.84, 9.446, 4.054], [6.304, 3.469, 3.169], [5.512, 8.443, 3.464], [4.913, 9.372, 6.045], [0.606, 2.432, 8.248], [8.308, 6.004, 7.241], [1.947, 4.707, 10.215], [0.805, 0.487, 0.058], [4.678, 4.561, 1.132], [7.446, 1.985, 4.88], [3.299, 7.097, 0.142], [2.063, 8.039, 6.58], [8.938, 3.755, 6.949], [9.797, 4.926, 1.203], [1.577, 1.2, 2.376], [9.143, 10.32, 5.202], [0.146, 8.223, 4.116], [0.493, 5.727, 5.687], [8.373, 8.207, 8.95], [5.495, 1.274, 9.969], [7.744, 6.273, 2.706]]}}, "notes_on_the_results": {"known_limit": "Over the 6 cells of amorphous Si₇₅B₂₅ oxynitride with 50% N, 5 of the 60 B atoms have only two neighbours. The learned potential's fast quench often leaves such atoms, so boron's coordination here, and the properties that depend on it, needn't be a real glass's."}, "run_times": ["melt and quench on the learned potential PET-MAD-S 1.6 (with VASP's single points, to correct its pressure), 4 runs (100 atoms): 4,606 to 8,856 s each on 4 vCPUs (AMD EPYC, Intel Xeon).", "r²SCAN+rVV10 relaxation in VASP, 6 runs (100 atoms): 259 to 733 s each on 16 vCPUs (AMD EPYC, Intel Xeon).", "r²SCAN response to a field in VASP, 4 runs (100 atoms): 378 to 1,490 s each on 16 vCPUs (AMD EPYC, Intel Xeon).", "r²SCAN+rVV10 force constants in VASP, 4 runs (100 atoms): 385 to 553 s each on 16 vCPUs (AMD EPYC, Intel Xeon).", "r²SCAN+rVV10 elastic constants in VASP, 6 runs (100 atoms): 473 to 1,357 s each on 16 vCPUs (AMD EPYC, Intel Xeon).", "HSE06 levels in VASP, 4 runs (100 atoms): 95 to 136 s each on 16 vCPUs (AMD EPYC).", "r²SCAN optical spectrum in VASP, 4 runs (100 atoms): 308 to 570 s each on 16 vCPUs (AMD EPYC, Intel Xeon).", "melt and quench on the learned potential PET-MAD-S 1.6, 2 runs (100 atoms): 6,981 to 7,283 s each on 4 vCPUs (AMD EPYC)."]}